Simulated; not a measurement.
{"formula": "SiS2", "space_group": "I-42d", "property": "point defect", "of": {"defect": "F on S's site"}, "method": {"name": "r²SCAN supercell at one k-point, searched from several starting structures in PBEsol, corrected for its size, and set against HSE06's band edges", "program": "VASP 6.6.1, with our DFT code for the band edges and the permittivity, and pydefect 0.10.1 for the correction", "known_error": "Twenty donors' levels were 0.15 eV from measured ones on average, but the seven deeper than 0.1 eV were 0.4 off and the worst 1.4; formation energies were 0.5 eV off for Schottky and Frenkel pairs, nearly all in halides, and a like calculation of neutral oxygen vacancies was 0.8 eV off."}, "notes": ["Charges from +1 to −3 were calculated, in a supercell of 48 atoms whose images lie 11.1 Å apart. There, at one mean-value k-point, away from Γ, VASP relaxed 17 defect structures with PBEsol, and then, with r²SCAN, the best at each charge that the defect held. A relaxation stops, often at its first step in the second functional, once it is predicted to gain under 4 meV more in the first or 8 meV in the second, and that gain is counted. One that runs out of steps may have up to 50 meV left. The size correction (after Kumagai and Oba) uses a static permittivity of 6.7 to 7.7 by axis.", "The remaining notes are on the crystal's structure and ground state.", "The measured crystal that matches it was made under high pressure, and may be only metastable at normal pressure.", "A real form can lie above another if it is made at high pressure or temperature. DFT can also misrank two forms, as r²SCAN puts rutile above anatase, and hcp Co above bcc.", "The gap in r²SCAN is typically 20 to 30% too narrow, by our tests."], "caution": "Some of these results are doubtful; see the notes after them.", "values": {"host_band_gap_eV": 4.2, "stable_charges": [1, 0, -1], "transition_levels": [{"charges": "+1/0", "above_valence_band_eV": 2.04, "below_conduction_band_eV": 2.16}, {"charges": "0/-1", "above_valence_band_eV": 2.99, "below_conduction_band_eV": 1.21}], "formation_energy_with_fermi_level_at_valence_band_top_eV": {"+1": -0.39, "0": 1.65, "-1": 4.65, "-2": 8.89, "-3": 13.35}, "formation_energy_with_fermi_level_in_mid_gap_eV": 1.65, "growth_for_these_energies": {"favours_the_defect": "most", "chemical_potentials_from_elements_at_0_K_eV": {"F": -4.23, "S": -1.11}, "in_equilibrium_with": ["elemental Si", "solid SiF₄ from the Materials Project"]}, "unpaired_electrons": {"+1": 0, "0": 1, "-1": 0}, "capture_of_a_carrier": {"charge_before": 1, "captures": "electron", "zero_phonon_line_eV": 2.16, "relaxation_energy_eV": 1.75, "mean_phonon_energy_meV": 15, "huang_rhys_factor": 117.0, "classical_barrier_to_nonradiative_capture_eV": 0.02, "emission_peak_if_radiative_eV": null, "emission_width_at_300_K_eV": null}}, "structure": {"cell": {"a": 5.553, "c": 8.7}, "sites": [["Si", "4a", 0, 0, 0], ["S", "8d", 0.2177, 0.25, 0.125]], "relaxed_in": "r²SCAN", "starting_structure": "a measured one from the Crystallography Open Database"}, "ground_state": {"method": "r²SCAN", "program": "our DFT code", "energy_above_hull_meV_per_atom": 22, "magnetic_order": "none"}, "notes_on_the_results": {"notes": ["Aligned by the mean electrostatic potential, HSE06's valence-band top lies 0.46 eV below r²SCAN's, and its conduction-band bottom 0.19 eV above r²SCAN's, whose gap is 3.55 eV with the supercell's settings. Unless it is said below, a deep level stays put while those edges move, so its depth changes by that edge's shift.", "At a charge of +1, it has 2 Si at 1.85 to 1.88 Å, where S had 2 Si at 2.14 Å, and lies 0.8 Å off the site. At a charge of 0, with one unpaired electron and 54% of the atoms' spin on one Si, it has 1 Si at 1.62 Å, where S had 2 Si at 2.14 Å (of which 1 Si is now 2.79 Å away), and lies 0.8 Å off the site. At a charge of −1, it has 1 Si at 1.66 Å, where S had 2 Si at 2.14 Å (of which 1 Si is now 2.80 Å away), and lies 1.1 Å off the site.", "At a charge of −3 it or the atoms near it can rearrange, but the best such structure that was found misses being stable by 0.30 eV where it comes nearest: it has 1 Si at 1.65 Å, where S had 2 Si at 2.14 Å (of which 1 Si is now 3.44 Å away), and lies 1.1 Å off the site, and one S atom has moved 1.4 Å towards the defect's site.", "At a charge of +1 the defect can capture an electron from the conduction-band bottom, which frees 2.16 eV. The atoms then move, by 7.6 amu^½ Å in mass-weighted distance, and give 1.75 eV to phonons, so the emission peaks at 0.41 eV. Of that relaxation, 0.11 eV is the correction for the cell's size, mostly for the ions' polarisation beyond it. The motion and its forces are only those within the cell. By the forces that set off that motion, the phonons' mean energy is 15 meV, and so the Huang–Rhys factor is 117. That makes the band 0.38 eV wide at half its height in the cold, and 0.72 eV at 300 K. The two states' parabolas cross 0.02 eV up, which is the classical barrier to capture without light. Any error in HSE06's gap passes into these energies. Stiff modes rule the phonons' mean energy, so the Huang–Rhys factor is a lower bound. By these energies so much of what the capture frees goes to phonons that it would hardly give light, so its peak and width are only for information. In our tests in GaN, this method's emission peaks were 0.15 to 0.9 eV too low.", "F₂ is taken as no richer than at 1000 K and 1 bar, and all else is at 0 K. With the Fermi level less than 0.39 eV above the valence-band top its energy is below zero, so it would form until it had pushed the Fermi level back.", "The size correction reaches 2.3 eV, so the energy at a charge of −3 is less sure. Only the nearest neighbours are listed, so longer bonds may be left out. HSE06 often makes so wide a gap too narrow, by a few tenths of an eV or, in the widest, by over 2 eV, so levels may lie further from one edge or both than is given, and one just inside the true gap may be missed. The edges' error also passes into the formation energies of charged states, and of those with a shallow or localised carrier.", "The remaining notes are on the crystal's structure and ground state.", "The crystal lies 22 meV per atom above another structure of this formula, one built by analogy with a form of GeS₂, in space group P2_1/c, whose strongest bonds, judged by their lengths, form layers."]}, "run_times": {"this_property": ["Our DFT code, r²SCAN single point (6 atoms, 75 k-points): 5 s on 4 vCPUs (AMD EPYC).", "Our DFT code, HSE06 single point with band energies (6 atoms, 75 k-points, bands at 2 k-points): 17 s on 16 vCPUs (AMD EPYC).", "Our DFT code, r²SCAN single point with band energies (6 atoms, 128 k-points, bands at 4 k-points): 5 s on 4 vCPUs (AMD EPYC).", "Our DFT code, r²SCAN DFPT Γ-point phonons, permittivity and Born charges with their ground state (6 atoms, 75 k-points, further k-points of its own for the field's response): 19 s on 4 vCPUs (AMD EPYC).", "pydefect, finite-size charge corrections, 19 runs: 2 s each on 4 vCPUs (Intel Xeon), summing to 38 s.", "Its runs, timed or not, include those on the perfect crystal, and any on an element, but not those behind its hull of competing phases."]}}